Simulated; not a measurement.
{"formula": "NiO", "space_group": "Fm-3m", "property": "relaxed structure and ground state", "method": {"name": "revPBE+D3", "program": "dft", "in_general": "The crystal is relaxed with density functional theory in a plane-wave PAW code, using revPBE+D3, with spin. That is revPBE, a GGA functional, with the D3(BJ) correction for dispersion forces. DFT starts from a learned potential's guess (PET-MAD or PET-OMat) where that lies near the starting structure, and from the starting structure too where the guess goes far. A few collinear magnetic orders are tried wherever a moment survives, and the relaxation keeps the starting symmetry unless such an order lowers it. All this is at 0 K, for perfectly ordered crystals, without zero-point energy, spin–orbit coupling or a Hubbard U."}, "caution": "Some of these results are doubtful; see the notes after them.", "values": {"volume_Å3_per_atom": 9.12, "density_g_per_cm3": 6.8, "formation_energy_eV_per_atom": -0.58, "band_gap_eV": 1.01, "least_direct_gap_eV": 1.19, "magnetic_order": "antiferromagnetic", "net_spin_moment_μB_per_formula_unit": 0.0, "largest_atomic_spin_moment_μB": 1.38}, "structure": {"cell": {"a": 4.178}, "sites": [["Ni", "4a", 0, 0, 0], ["O", "4b", 0.5, 0.5, 0.5]], "relaxed_in": "revPBE+D3", "starting_structure": "a measured one from the Crystallography Open Database", "before_relaxation": {"space_group": "Fm-3m", "cell": {"a": 4.177}, "sites": [["Ni", "4a", 0, 0, 0], ["O", "4b", 0.5, 0.5, 0.5]]}}, "measured": ["Measured at an unlisted temperature: a = 4.177 Å (Malingowski et al., Inorganic Chemistry, 2012; COD 4329325). The relaxed volume is 0.1% larger."], "notes_on_the_results": {"notes": ["Relaxed NiO: space group Fm-3m, 2 atoms in the primitive cell, 9.12 Å³ per atom, 6.80 g/cm³", "Neighbours: Ni has 6 O at 2.09 Å [NiO₆ octahedron]. O has 6 Ni at 2.09 Å. The shortest Ni–Ni distance is 2.95 Å.", "Formation energy: −0.580 eV per atom, from ferromagnetic fcc Ni (space group Fm-3m) and O₂ molecules.", "D3's coefficients for Ni aren't steady in this crystal. As its lengths go from 85% to 102%, their change moves D3's energy by 54 meV per atom, by the program s-dftd3. In our tests of HSE06+D3, crystals in which it moved by over 8 meV per atom typically came out 2% larger in volume than in r²SCAN+rVV10, and others 3% smaller. So this cell and its energy may be false.", "Magnetism: antiferromagnetic, with no net moment. Spins are opposed in half of the Ni–Ni pairs at 2.95 Å and in all at 4.18 Å. The spins form alternating (111) layers, 2.4 Å apart. The pairs that O bridges at over 140° are Ni–O–Ni at 4.18 Å (180°), all opposed. The moments within atomic spheres, whose radii are about 0.4 of each atom's shortest bond and so grow with it, are Ni ±1.38 μB.", "This is the lowest state found from seven collinear starts. On the structure relaxed from parallel spins, rougher runs with fewer k-points give the states these energies in meV per Ni, by the share of Ni–Ni pairs that are opposed: this order (half at 2.97 Å and all at 4.20 Å), −262; 1/4 at 2.97 Å and half at 4.20 Å, −155; 1/3 at 2.97 Å and 1/3 at 4.20 Å, −88; 2/3 at 2.97 Å and 1/3 at 4.20 Å, −70; parallel, 0. With each relaxed and with the full k-points, this state lies 265 meV per Ni below parallel spins. The list leaves out further states, from +37 up. In the list, the states at −88, −70 and 0 are metals.", "This order strains the crystal by up to 0.4%, which is averaged out in the structure above.", "Band gap (revPBE+D3): 1.01 eV, indirect. The least direct gap is 1.19 eV. That is in the zone of the magnetic cell, which is twice as large as the crystal's primitive cell and folds its bands."], "on_the_method": {"caveats": ["D3's coefficients for Ni aren't steady in this crystal. As its lengths go from 85% to 102%, their change moves D3's energy by 54 meV per atom, by the program s-dftd3. In our tests of HSE06+D3, crystals in which it moved by over 8 meV per atom typically came out 2% larger in volume than in r²SCAN+rVV10, and others 3% smaller. So this cell and its energy may be false.", "D3's coefficients change steeply with this crystal's size, which may have given it a false cell, energy, modulus or magnetic order."]}}, "run_times": {"this_calculation": ["revPBE+D3 single point, 11 runs: from 2 s (2 atoms, 10×10×10 k-mesh, light settings) to 12 s (4 atoms, 1,323 k-points, spin-polarised) on 4 vCPUs (Intel Xeon), summing to 53 s.", "revPBE+D3 relaxation, 3 runs (spin-polarised): from 5 s (4 atoms, 256 k-points, 5 steps) to 53 s (2 atoms, 22×22×22 k-mesh, 6 steps) on 4 vCPUs (Intel Xeon), summing to 93 s.", "revPBE+D3 single point with band energies, 3 runs (4 atoms, 1,323 k-points, spin-polarised): from 5 s (bands at 37 k-points) to 8 s (bands at 22 k-points) on 4 vCPUs (Intel Xeon), summing to 21 s.", "s-dftd3, D3 dispersion energies at several volumes (2 atoms): 1 s on 4 vCPUs (AMD EPYC).", "Together these used 11 vCPU-minutes."]}}